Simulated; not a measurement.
{"formula": "AgNiTe", "space_group": "P4/nmm", "property": "band gap", "method": {"name": "HSE06, without phonons or spin–orbit coupling", "program": "dft", "known_error": "In our tests HSE06 closed several narrow gaps, of up to 0.3 eV, and an optical one of 0.75 eV. A zero can also be false where the real crystal has a lower symmetry."}, "notes": ["The calculation keeps the crystal's symmetry, so it could miss a gap that needs orbitals or charges to order, or atoms to pair."], "values": {"band_gap_eV": 0.0, "band_gap_with_spin_orbit_eV": null}, "structure": {"origin_choice": 2, "cell": {"a": 4.263, "c": 6.155}, "sites": [["Ag", "2c", 0.25, 0.25, 0.285], ["Ni", "2a", 0.75, 0.25, 0], ["Te", "2c", 0.25, 0.25, 0.7527]], "relaxed_in": "r²SCAN", "starting_structure": "a calculated one from the Alexandria database"}, "ground_state": {"method": "r²SCAN", "program": "dft", "energy_above_hull_meV_per_atom": 111, "band_gap_eV": 0.0, "band_gap_with_spin_orbit_eV": 0.0, "magnetic_order": "none"}, "notes_on_the_results": {"notes": ["HSE06 with spin–orbit coupling wasn't run, since so plain a metal would have no gap with it either."]}, "run_times": {"this_property": ["HSE06 single point with band energies (6 atoms, 245 k-points, bands at 8 k-points): 29 s on 16 vCPUs (Intel Xeon).", "HSE06 single point (6 atoms, 245 k-points): 12 s on 16 vCPUs (AMD EPYC).", "Together these used 11 vCPU-minutes."]}}